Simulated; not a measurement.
{"formula": "NaGe6As6", "space_group": "C2/m", "property": "plasma frequency and Fermi velocity", "method": {"name": "r²SCAN", "program": "The DFT code and BoltzTraP2 26.3.1", "known_error": "In our tests on 28 metals, its plasma frequencies missed the measured ones by 13% in the median and were mostly too high, most of all in the magnets Fe and FeSn, at 1.7 and 2.6 times the measured."}, "notes": ["BoltzTraP2 interpolated the bands from 533 irreducible k-points. The sums over the Fermi surface are at 300 K, without spin–orbit coupling. The plasma frequency is Drude's, unscreened. All electrons are taken to have one mean free path λ, which isn't calculated. Correlations that make electrons heavier are left out."], "structure": {"cell": {"a": 22.152, "b": 3.817, "c": 7.437, "beta": 93.8}, "sites": [["Na", "2a", 0, 0, 0], ["Ge", "4i", 0.0536, 0, 0.4694], ["Ge", "4i", 0.3194, 0, 0.3315], ["Ge", "4i", 0.3184, 0, 0.6694], ["As", "4i", 0.1173, 0, 0.7567], ["As", "4i", 0.2201, 0, 0.1587], ["As", "4i", 0.4287, 0, 0.7324]], "relaxed_in": "r²SCAN", "starting_structure": "a calculated one from the Materials Project"}, "values": {"plasma_frequency_eV": 2.5, "rms_fermi_velocity_1e5_m_per_s": 4.35, "resistivity_times_mean_free_path_1e-16_ohm_m2": 37.0, "lowest_plasma_frequency_eV": 1.72, "highest_plasma_frequency_eV": 3.28, "resistivity_times_mean_free_path_along_best_axis_1e-16_ohm_m2": 23.0, "resistivity_times_mean_free_path_along_worst_axis_1e-16_ohm_m2": 66.7}, "ground_state": {"method": "r²SCAN", "program": "dft", "energy_above_hull_meV_per_atom": 40, "magnetic_order": "none"}, "notes_on_the_results": {"notes": ["The plasma frequency is 3.28 eV along b, 2.24 at 19° from [10−1] and 1.72 at 34° from [101], with a root mean square of 2.50. On their own k-mesh, these sums have 0.31 states per eV and atom at the Fermi level.", "The resistivity times λ is 23.0 × 10⁻¹⁶ Ω m² along b, 44.4 at 22° from [10−1] and 66.7 at 31° from [101], with a harmonic mean of 37.0.", "The remaining notes are on the crystal's structure and ground state.", "The ground state's Fermi level lies about 0.5 eV above a gap of about 1.0 eV, with 1 electron between them for every 13 atoms."]}, "run_times": {"this_property": ["r²SCAN single point with band energies, 5 runs (13 atoms, 144 k-points): from 13 s (bands at 82 k-points) to 30 s (bands at 533 k-points) on 16 vCPUs (AMD EPYC), summing to 1.9 min.", "BoltzTraP2, band interpolation and Boltzmann transport, 3 runs (13 atoms, 4 bands): from 2 s (221 irreducible k-points) to 3 s (533 irreducible k-points) on 4 vCPUs (AMD EPYC), summing to 8 s.", "Together these used 30 vCPU-minutes."]}}